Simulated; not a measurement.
{"step": "Hdmpd* → dmpd* + H*", "abbreviations": {"dmpd": "2,4-dimethylpentadienyl, C7H11", "Hdmpd": "2,4-dimethyl-1,3-pentadiene, C7H12"}, "face": "Ru(10-15)", "about": "Part of a network of reactions for the thermal atomic layer deposition of Ru on itself. The slab was cut from the crystal at rev-vdW-DF2's lattice (a = 2.711, c = 4.276 Å), and is 7.2 Å thick, with its lowest 50% of atoms held. It has narrow (0001) terraces, between steps of both close-packed sorts. In rev-vdW-DF2's tests of this slab with Cl, CO and an adatom, a finer k-mesh than the energies' moved an energy of adsorption by up to 0.01 eV (0.6%), a wider cell (where the site was the same) by 0.01 eV (0.6%), and more held layers by 0.13 eV (7.0%), where the percentages are of those energies' mean size.", "method": "Plane-wave PAW DFT in our DFT code. rev-vdW-DF2 made the structures and vibrations, from starts that learned potentials proposed, and r²SCAN+rVV10, optB88-vdW and RPBE are single points on those structures. optB88-vdW is close kin to rev-vdW-DF2, so their agreement shows little, and RPBE has no dispersion, so it binds large fragments too weakly. A star marks what is adsorbed. Each fragment is alone in its cell on a clean face, where a film that grows is crowded and rough. Energies are electronic, with no zero-point energy unless they say so. The slab is Ru80, with its lowest 40 atoms held, in a cell of 1.35 nm² by 25 Å, with a dipole correction. Its k-mesh is 2×2 shifted for structures and 3×3 for energies, which are extrapolated from a Gaussian smearing of 0.2 eV. Each energy had a search for lower electronic states. rev-vdW-DF2's also tested for a magnet, and the other methods have spin only where it found one. Wavenumbers are with the slab held still, so by the reduced mass the stretch of a bond to one of its atoms is too low, by up to about half where that atom is much the lighter. Reactants and products are each at their lowest found, and apart, from runs that aren't among those timed here. Free molecules and solids were relaxed in rev-vdW-DF2 too, in cells and meshes of their own, and each method has one cutoff for them and the slab. Atoms count as bonded within 1.22 times the sum of their covalent radii plus 0.1 Å, and hollows of different stacking aren't told apart.", "search": "The learned potential PET-MAD began 18 scans and 40 guesses with the bonds half made, and refined the lowest, which it also tried at 24 other places. Another learned potential climbed from 32 copies of the lowest tops. DFT tried 4 of the lowest paths, and a lower one may exist. Moves between sites and conformers are taken to be faster than the step. One calculator jumped between all these structures, which is the likely cause of any warning on its trajectory's energy.", "known_errors": ["Against 15 barriers of small molecules on Ru, Rh, Ir and NiAl, derived from measurements (three are those of functionals that match molecular beams, one of them RPBE), the mean absolute error was 0.41 eV (46% of the mean size) in rev-vdW-DF2, 0.50 (55%) in r²SCAN+rVV10, 0.35 (39%) in optB88-vdW and 0.16 (18%) in RPBE. On average rev-vdW-DF2 put the 7 from the gas 0.56 eV (77%) too low, the 5 splittings on the surface 0.29 eV (31%) too low and the 3 recombinations 0.28 eV (22%) too high. In rev-vdW-DF2, 29 differences between them of over 0.2 eV (0.87 on average) were 58% off, and 86% had the right sign. So rev-vdW-DF2 missed our pass mark (0.2 eV and 25%, with differences under 50% off and 85% right in sign). RPBE met it. Trends between faces are barely tested. No measured case had a halogen, a precursor or a large ligand, or was on Mo or a silicide.", "A random 162 steps were searched again on PET-MAD alone, about three times as hard and from another seed. In rev-vdW-DF2 its top was over 0.1 eV lower (about 14% of a typical barrier) in 24, and that much higher in 11. Only 10 of the lower ones were converged saddles that lead to the products, and those were at most 0.5 eV lower.", "As a test of the program alone, VASP made r²SCAN+rVV10 single points on the same structures for 1099 steps of smaller fragments without spin. Its barriers differed from our DFT code's by a mean 0.004 eV (0.6% of their mean size), and by at most 0.03."], "outcome": "The top is a saddle that was converged on DFT's forces, with a negative curvature along its mode. DFT relaxations from its two sides gave the structures before and after it. Those could stop at 0.05 eV/Å, so either may be a shelf and no true minimum.", "top_above_the_reactants_eV": {"rev-vdW-DF2": 0.18, "r²SCAN+rVV10": 0.14, "optB88-vdW": 0.29, "RPBE": 0.36, "range": "0.22 eV, 91% of their mean size (0.15 eV without RPBE)"}, "top_above_the_free_molecule_eV": {"rev-vdW-DF2": -3.05, "r²SCAN+rVV10": -3.54, "optB88-vdW": -2.88, "RPBE": -1.2, "range": "2.34 eV, 88% of their mean size (0.66 eV without RPBE)", "signs": "agree"}, "reaction_energy_eV": {"rev-vdW-DF2": -0.65, "r²SCAN+rVV10": -0.75, "optB88-vdW": -0.56, "RPBE": -0.43, "range": "0.32 eV, 54% of their mean size (0.19 eV without RPBE)", "signs": "agree"}, "rates": {"about": "By transition-state theory, at kT/h over the highest in free energy of the top and the two sides, with no tunnelling, diffusion or count of equivalent paths. Where two fragments meet, a constant is per site, and is to be multiplied by both coverages. The adsorbate's atoms vibrate harmonically on a rigid slab, with imaginary modes and those under 50 cm⁻¹ raised to that, which understates the entropy of what is loosely bound.", "°C": [200, 300, 400], "forward": {"rev-vdW-DF2_zero_point_change_to_the_top_eV": -0.13, "rev-vdW-DF2_prefactor_over_the_top_at_300_°C_per_s": "2.5e+12", "log10_rate_constant_per_s": {"rev-vdW-DF2": [11.8, 11.9, 12.0], "r²SCAN+rVV10": [12.2, 12.3, 12.3], "optB88-vdW": [10.7, 11.0, 11.2], "RPBE": [9.9, 10.4, 10.7], "range": [2.3, 1.9, 1.6], "range_without_RPBE": [1.5, 1.3, 1.1]}}, "backward": {"rev-vdW-DF2_zero_point_change_to_the_top_eV": 0.01, "rev-vdW-DF2_prefactor_over_the_top_at_300_°C_per_s": "7.4e+12", "log10_rate_constant_per_s": {"rev-vdW-DF2": [3.9, 5.5, 6.6], "r²SCAN+rVV10": [3.2, 4.9, 6.1], "optB88-vdW": [3.6, 5.3, 6.4], "RPBE": [4.3, 5.8, 6.9], "range": [1.1, 0.9, 0.8], "range_without_RPBE": [0.7, 0.6, 0.5]}}, "from_the_gas": {"about": "Of an ideal gas that is trapped at every collision, and then either leaves or takes this step, on 15 sites a nm².", "collisions_per_site_and_s_at_10_Pa": [8200.0, 7500.0, 6900.0], "log10_chance_per_collision": {"rev-vdW-DF2": [0.0, 0.0, 0.0], "r²SCAN+rVV10": [0.0, 0.0, 0.0], "optB88-vdW": [0.0, 0.0, 0.0], "RPBE": [0.0, 0.0, 0.0], "range": [0.0, 0.0, 0.0], "range_without_RPBE": [0.0, 0.0, 0.0]}}}, "in_rev-vdW-DF2": {"apart": {"Hdmpd*": "C to 2 Ru (×2); C to 1 Ru (×2)", "dmpd*": "C to 1 Ru (×3); C to 2 Ru (×2)", "H*": "H to 2 Ru"}, "along_the_path": {"before": {"eV_against_the_top_on_the_structures_mesh": -0.08, "parting_C16–H18_Å": 1.2, "bonded": "C to 2 Ru; C to 1 Ru (×4); H to 1 Ru"}, "top": {"eV_against_the_top_on_the_structures_mesh": 0.0, "parting_C16–H18_Å": 1.53, "bonded": "C to 2 Ru; C to 1 Ru (×4); H to 2 Ru"}, "after": {"eV_against_the_top_on_the_structures_mesh": -0.72, "parting_C16–H18_Å": 3.08, "bonded": "C to 2 Ru (×3); C to 1 Ru (×2); H to 3 Ru"}}, "at_the_top": {"bonds_to_the_slab_Å": {"C1–Ru(s)": [2.26, 2.33], "C4–Ru(s)": [2.15], "C9–Ru(s)": [2.33], "C11–Ru(s)": [2.18], "C16–Ru(s)": [2.3], "H18–Ru(s)": [1.78, 1.93]}, "own_bonds_Å": {"C1–C4": 1.46, "C4–C5": 1.51, "C4–C9": 1.44, "C9–C11": 1.46, "C11–C12": 1.51, "C11–C16": 1.45}, "bader_charge_e": -0.39, "bader_charges_e": {"C1": -0.24, "C4": -0.07, "C5": 0.03, "C9": -0.12, "C11": -0.07, "C12": 0.04, "C16": -0.1}, "work_function_eV": {"clean": 4.87, "with_it": 4.16}, "d_band_centre_of_the_bonded_atoms_when_clean_eV": -1.32, "largest_move_of_a_slab_atom_Å": 0.12, "wavenumbers_cm-1": "649i 58 69 95 165 178 192 197 277 294 318 329 360 394 453 511 544 579 621 680 742 823 844 909 931 964 984 992 1004 1020 1049 1088 1191 1264 1302 1333 1353 1361 1372 1393 1400 1415 1422 1434 1450 1454 2726 2913 2917 2984 2987 2992 3015 3015 3034 3034 3062", "structure_Å": "C1 0.00 0.00 1.70; H2 0.30 1.04 2.01; H3 -1.06 -0.20 1.88; C4 0.97 -1.03 2.03; C5 2.33 -0.63 2.55; H6 2.37 -0.75 3.65; H7 3.15 -1.21 2.12; H8 2.52 0.43 2.31; C9 0.45 -2.37 1.96; H10 -0.64 -2.45 2.02; C11 1.15 -3.64 2.10; C12 2.55 -3.81 2.64; H13 3.30 -3.23 2.09; H14 2.85 -4.87 2.57; H15 2.59 -3.51 3.70; C16 0.29 -4.80 2.05; H17 -0.79 -4.67 2.22; H18 0.05 -5.42 0.67; H19 0.69 -5.73 2.47; Ru(s) 0.30 1.42 -0.12; Ru(s) 0.61 -1.25 -0.07; Ru(s) 0.86 -4.00 -0.03; Ru(s) 1.18 -6.75 -0.15"}}, "notes": ["No barrier was sought between the gas and its adsorbed state."], "run_times": ["a search for a fragment's poses with the learned potential PET-MAD (99 atoms): 740 s on 16 vCPUs (AMD EPYC).", "a search for a step's saddles with the learned potential PET-MAD (99 atoms): 1,755 s on 16 vCPUs (Intel Xeon).", "rev-vdW-DF2 search for a saddle and its ends in our DFT code, with the learned potential PET-MAD choosing the steps, 2 runs (99 atoms): 1,203 to 1,243 s each on 16 vCPUs (AMD EPYC, Intel Xeon).", "rev-vdW-DF2 relaxation of a slab in our DFT code (80 atoms): 45 s on 16 vCPUs (AMD EPYC).", "rev-vdW-DF2 single point on a slab in our DFT code, with a search for lower electronic states, 3 runs (80 to 99 atoms): 31 to 496 s each on 16 vCPUs (AMD EPYC).", "r²SCAN+rVV10 single point on a slab in our DFT code, with a search for lower electronic states, 2 runs (80 to 99 atoms): 170 to 284 s each on 16 vCPUs (AMD EPYC).", "optB88-vdW single point on a slab in our DFT code, with a search for lower electronic states, 2 runs (80 to 99 atoms): 45 to 104 s each on 16 vCPUs (AMD EPYC, Intel Xeon).", "RPBE single point on a slab in our DFT code, with a search for lower electronic states, 2 runs (80 to 99 atoms): 39 to 53 s each on 16 vCPUs (AMD EPYC).", "searches for saddles and their ends with a learned potential, and not DFT (99 atoms): 21 s on one shared H100.", "rev-vdW-DF2 force constants of an adsorbate by finite differences in our DFT code, 4 runs (99 atoms): 620 to 1,392 s each on 16 vCPUs (AMD EPYC, Intel Xeon)."]}